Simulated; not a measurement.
{"material": "amorphous SiO₂/largely crystalline HfO₂ with an oxide layer of 50% Lu and 50% Mo", "family": "dipole layers between amorphous silica and largely crystalline hafnia", "design": {"dopant": "Lu", "codopant": "Mo", "share": 50}, "added_cations_1e14_per_cm2": {"Lu": 3.63, "Mo": 3.63}, "method": "Learned potentials made this structure. NEP89 quenched the two films, and PET-MAD relaxed them, and then, with every mass set to 25 u, melted the middle of the stack at 5000 K, held it at 3200 K for 4.5 ps, cooled it to 1400 K in 9 ps and then to 100 K, and relaxed it. r²SCAN at 500 eV (PAW, Γ point, dipole correction) then relaxed it for up to 12 steps, towards 0.12 eV/Å. Atoms tagged 0 stayed where the potentials put them, and those tagged 2 moved as one body. The undoped stacks' and crystalline oxides' values were calculated beforehand in the DFT code, with the same PAW files. A threshold shift is the vacuum step of a blank, which is the same stack with a layer of HfO₂, less this stack's.", "check_against_measurements": "This method missed its check: for six elements, differences between mean shifts were 0.32 V off, where 0.25 was allowed and predicting no change gives 0.44. That supports a large change's direction, and not its size. The other quantities are unchecked. No measured shift was compared for Lu. No measured shift was compared for Mo.", "limits": "There is no silicon channel, gate metal or fixed charge, and the layer was put at the interface by hand. The potentials have no explicit long-range electrostatics. PET-MAD's energies favour large dipoles more than r²SCAN's do, so it probably exaggerates differences between layers. The slab's free faces can set its gap. The melt's height is fixed by an assumed volume for each oxide, which the added thickness mostly repeats.", "note": "This is one small glass. Its step scatters from glass to glass by 0.6 to 1.2 V, depending on the layer, so only the mean of many is a prediction. A state's shares are as the DFT code divides it among the atoms, and another division would give other shares.", "zero_of_the_shifts": "The blank only adds HfO₂ to HfO₂, which should shift nothing, yet its vacuum step lies 0.26 ± 0.05 V from that of the stack with no layer, for an unknown cause. So the zero of these shifts is unsure by about that much, and those from the blank were mostly more negative than the measured ones. This layer's mean shift is negative from the blank and positive from the stack with no layer, so the calculation doesn't show which way it moves a threshold.", "threshold_shift_of_all_cells_V": {"mean": -0.122, "standard_error": 0.081, "cells": 127, "mean_from_the_stack_with_no_layer": 0.147}, "r2SCAN": {"vacuum_step_hafnia_less_silica_eV": -1.039, "slab_gap_eV": 2.393, "highest_filled_state_shares": {"Si": 0.0, "O": 0.95, "Hf": 0.05, "Mo": 0.0, "Lu": 0.0}, "lowest_empty_state_shares": {"Si": 0.0, "O": 0.41, "Hf": 0.01, "Mo": 0.56, "Lu": 0.01}, "threshold_shift_V": -0.827, "largest_force_left_eV_per_angstrom": 0.108, "dopants": {"Lu": {"effective_coordination_number": 5.25, "oxygen_bond_angstrom": 2.208, "share_of_its_oxygens_on_Si": 0.5, "share_of_its_oxygens_on_Hf": 0.11}, "Mo": {"effective_coordination_number": 4.03, "oxygen_bond_angstrom": 1.782, "share_of_its_oxygens_on_Si": 0.06, "share_of_its_oxygens_on_Hf": 0.35}}, "Si_O_Si_bridges": 44, "oxygens_on_one_Si": 8, "O_O_bonds": 0}, "structure_from_the_learned_potentials": {"cell_angstrom": [10.5, 10.5, 30.0], "elements": "Si O O O O Si O Si O O O O O O O O Si O O O O Si Si O Si Si Si Si O O O O O O O O O Si O O O Si Si O O O Si O Si Si Si Si O O Si O O O O O O O Si Si O O Si Si O Si O O O O O O O Hf O O O O O O Hf Hf Hf Hf Hf Hf Hf O O Hf Hf Hf Hf Hf Hf Hf Hf Hf Hf O O O O O Hf O O O Hf O O Hf O O O O O O O O O O O O O Hf O O Hf O O O O O Hf O O O O O O O Mo Mo O O Lu Lu O O Mo Mo O Lu O O O O Lu O O O O O O O", "tags": "00000110011001011111111110001000100000011011111001110100100101001111111022111212111212111222212111111221221221112122111222122212221122221112211211111111111111111111111111", "positions_angstrom": [[9.438, 1.567, 7.314], [3.667, 6.087, 7.473], [10.252, 8.343, 5.693], [7.912, 2.169, 7.467], [0.241, 3.894, 8.595], [3.069, 0.685, 13.528], [0.164, 8.458, 19.115], [0.986, 3.529, 7.222], [6.335, 0.138, 7.228], [6.576, 5.701, 11.553], [5.424, 0.471, 11.234], [3.45, 8.221, 8.997], [4.907, 9.695, 5.336], [4.037, 2.704, 10.357], [9.073, 8.654, 8.193], [7.959, 4.098, 12.958], [10.148, 7.533, 12.215], [2.989, 1.287, 15.039], [0.994, 6.676, 12.635], [3.212, 2.0, 12.622], [4.219, 10.074, 13.297], [6.237, 7.112, 10.711], [1.786, 1.857, 15.968], [10.084, 8.968, 13.086], [9.897, 4.84, 9.591], [6.342, 1.71, 7.584], [2.511, 9.424, 8.406], [1.383, 8.343, 5.897], [8.828, 6.755, 12.602], [2.467, 2.821, 7.344], [5.47, 8.047, 7.277], [5.261, 2.635, 6.767], [6.412, 2.991, 11.329], [9.355, 0.16, 6.533], [1.267, 4.969, 6.548], [10.402, 2.577, 6.458], [9.43, 6.233, 8.933], [3.481, 10.419, 5.748], [10.253, 1.352, 8.708], [1.8, 10.336, 9.52], [5.351, 6.547, 9.482], [2.72, 5.62, 6.227], [1.09, 5.095, 12.132], [8.553, 4.179, 10.274], [6.038, 1.781, 9.121], [5.478, 8.255, 11.594], [2.781, 2.886, 11.344], [7.583, 8.795, 5.948], [6.082, 9.27, 6.413], [5.45, 1.948, 10.573], [5.514, 9.756, 12.329], [9.066, 7.695, 9.48], [2.229, 6.995, 5.463], [10.357, 0.391, 11.205], [9.071, 9.065, 6.604], [2.196, 9.582, 5.178], [1.491, 2.268, 10.563], [1.453, 8.596, 7.503], [3.56, 4.339, 5.56], [7.579, 7.76, 10.114], [3.37, 10.364, 7.389], [10.131, 8.055, 10.656], [4.518, 7.212, 8.286], [3.714, 2.834, 6.247], [9.681, 0.868, 13.746], [1.034, 5.662, 18.735], [0.115, 10.498, 12.749], [7.43, 4.218, 11.448], [2.566, 4.426, 11.82], [0.719, 0.976, 9.955], [0.457, 5.278, 10.672], [3.457, 1.497, 5.317], [0.274, 9.816, 22.795], [3.778, 2.042, 23.004], [7.154, 6.216, 19.235], [7.218, 8.718, 19.189], [3.811, 0.91, 19.145], [7.277, 0.57, 24.384], [0.279, 3.133, 19.218], [7.272, 9.816, 22.797], [7.507, 2.104, 15.018], [5.548, 8.702, 21.131], [0.63, 0.403, 18.766], [5.524, 6.977, 24.815], [7.246, 4.828, 20.717], [3.776, 0.569, 24.383], [8.891, 2.253, 19.438], [7.249, 10.101, 20.656], [2.142, 7.295, 19.477], [2.025, 8.408, 23.28], [9.025, 3.161, 23.3], [9.023, 4.535, 24.769], [2.026, 1.72, 24.819], [8.772, 7.439, 19.456], [5.525, 8.407, 23.28], [0.302, 9.945, 20.698], [2.165, 2.113, 19.436], [5.48, 2.163, 19.45], [5.465, 7.396, 19.465], [3.795, 4.821, 20.729], [3.791, 10.068, 20.69], [7.274, 5.827, 24.394], [3.774, 5.827, 24.394], [5.54, 0.725, 20.94], [9.024, 6.976, 24.815], [5.523, 9.781, 24.747], [3.785, 3.436, 19.26], [2.023, 4.535, 24.768], [5.526, 3.159, 23.3], [3.76, 8.639, 19.296], [2.014, 8.523, 17.315], [1.963, 0.675, 20.906], [0.274, 5.826, 24.393], [3.782, 6.15, 19.123], [3.773, 4.567, 22.815], [0.276, 0.57, 24.383], [9.14, 0.679, 20.699], [0.938, 0.452, 16.191], [1.949, 8.633, 21.103], [0.274, 4.568, 22.813], [5.524, 4.535, 24.768], [7.275, 4.569, 22.814], [2.02, 5.973, 21.023], [0.275, 2.045, 23.004], [9.028, 9.78, 24.748], [2.024, 6.976, 24.813], [8.915, 5.016, 15.259], [3.775, 7.29, 22.998], [0.274, 7.29, 22.996], [9.025, 8.406, 23.28], [9.012, 8.674, 21.13], [5.533, 3.442, 21.149], [2.027, 3.159, 23.3], [9.026, 1.719, 24.822], [7.274, 7.29, 22.997], [7.277, 2.045, 23.005], [9.026, 3.455, 21.14], [9.21, 5.92, 20.677], [0.386, 4.7, 20.611], [5.528, 1.719, 24.822], [2.026, 9.782, 24.748], [2.039, 3.402, 21.12], [7.222, 0.955, 19.064], [3.77, 9.815, 22.795], [6.854, 9.795, 13.185], [0.28, 4.055, 12.997], [7.269, 1.545, 16.657], [9.466, 6.549, 15.943], [9.144, 6.476, 17.647], [0.699, 6.357, 15.788], [9.482, 3.059, 14.19], [7.279, 5.977, 13.785], [9.838, 8.842, 16.512], [0.824, 3.066, 15.481], [5.039, 6.228, 15.947], [0.671, 9.592, 17.388], [3.433, 5.433, 16.145], [1.673, 4.637, 16.961], [5.422, 7.322, 17.287], [5.726, 2.159, 17.288], [2.296, 2.502, 17.356], [6.309, 5.045, 15.773], [8.32, 9.733, 14.541], [5.308, 7.01, 14.383], [8.852, 2.13, 17.34], [5.478, 5.977, 20.998], [7.322, 10.296, 16.386], [7.244, 3.463, 19.259], [1.662, 10.489, 13.146], [8.241, 7.584, 15.04]]}, "structure_after_r2SCAN": {"cell_angstrom": [10.5, 10.5, 30.0], "elements": "Si O O O O Si O Si O O O O O O O O Si O O O O Si Si O Si Si Si Si O O O O O O O O O Si O O O Si Si O O O Si O Si Si Si Si O O Si O O O O O O O Si Si O O Si Si O Si O O O O O O O Hf O O O O O O Hf Hf Hf Hf Hf Hf Hf O O Hf Hf Hf Hf Hf Hf Hf Hf Hf Hf O O O O O Hf O O O Hf O O Hf O O O O O O O O O O O O O Hf O O Hf O O O O O Hf O O O O O O O Mo Mo O O Lu Lu O O Mo Mo O Lu O O O O Lu O O O O O O O", "tags": "00000110011001011111111110001000100000011011111001110100100101001111111022111212111212111222212111111221221221112122111222122212221122221112211211111111111111111111111111", "positions_angstrom": [[9.438, 1.567, 7.314], [3.667, 6.087, 7.473], [10.252, 8.343, 5.693], [7.912, 2.169, 7.467], [0.241, 3.894, 8.595], [3.147, 0.742, 13.531], [0.574, 8.17, 19.394], [0.986, 3.529, 7.222], [6.335, 0.138, 7.228], [6.639, 5.708, 11.609], [5.57, 0.455, 11.245], [3.45, 8.221, 8.997], [4.907, 9.695, 5.336], [4.067, 2.601, 10.338], [9.073, 8.654, 8.193], [8.136, 4.086, 12.931], [10.236, 7.547, 12.185], [3.085, 1.245, 15.073], [1.1, 6.702, 12.549], [3.269, 2.096, 12.668], [4.286, 10.123, 13.277], [6.261, 7.096, 10.745], [1.945, 1.658, 16.156], [10.221, 8.978, 13.062], [9.844, 4.812, 9.586], [6.342, 1.71, 7.584], [2.511, 9.424, 8.406], [1.383, 8.343, 5.897], [8.908, 6.819, 12.637], [2.467, 2.821, 7.344], [5.47, 8.047, 7.277], [5.261, 2.635, 6.767], [6.398, 3.008, 11.408], [9.355, 0.16, 6.533], [1.267, 4.969, 6.548], [10.402, 2.577, 6.458], [9.43, 6.233, 8.933], [3.481, 10.419, 5.748], [10.253, 1.352, 8.708], [1.806, 10.341, 9.518], [5.357, 6.564, 9.504], [2.72, 5.62, 6.227], [1.176, 5.098, 12.137], [8.465, 4.149, 10.195], [6.105, 1.805, 9.135], [5.517, 8.252, 11.63], [2.829, 2.883, 11.319], [7.583, 8.795, 5.948], [6.082, 9.27, 6.413], [5.518, 1.935, 10.592], [5.594, 9.751, 12.354], [9.072, 7.695, 9.48], [2.229, 6.995, 5.463], [10.362, 0.408, 11.201], [9.071, 9.065, 6.604], [2.196, 9.582, 5.178], [1.515, 2.258, 10.58], [1.453, 8.596, 7.503], [3.56, 4.339, 5.56], [7.596, 7.754, 10.133], [3.37, 10.364, 7.389], [10.164, 8.059, 10.629], [4.518, 7.212, 8.286], [3.714, 2.834, 6.247], [9.767, 0.847, 13.774], [1.392, 5.408, 18.991], [0.194, 10.523, 12.732], [7.456, 4.213, 11.473], [2.619, 4.462, 11.648], [0.73, 0.984, 9.951], [0.284, 5.15, 10.806], [3.457, 1.497, 5.317], [0.67, 9.54, 23.079], [4.174, 1.766, 23.287], [7.547, 5.943, 19.533], [7.629, 8.44, 19.449], [4.2, 0.636, 19.404], [7.673, 0.294, 24.668], [0.656, 2.851, 19.516], [7.669, 9.54, 23.081], [7.827, 2.229, 15.312], [5.953, 8.416, 21.408], [1.01, 0.107, 19.015], [5.921, 6.701, 25.099], [7.642, 4.554, 21.006], [4.172, 0.292, 24.667], [9.276, 1.972, 19.742], [7.647, 9.805, 20.934], [2.529, 7.023, 19.765], [2.421, 8.131, 23.564], [9.422, 2.884, 23.583], [9.42, 4.258, 25.053], [2.422, 1.444, 25.103], [9.177, 7.153, 19.705], [5.921, 8.131, 23.563], [0.699, 9.661, 20.973], [2.557, 1.851, 19.66], [5.878, 1.875, 19.735], [5.854, 7.108, 19.75], [4.182, 4.53, 21.002], [4.174, 9.799, 20.964], [7.67, 5.55, 24.678], [4.17, 5.551, 24.678], [5.923, 0.434, 21.219], [9.42, 6.7, 25.099], [5.92, 9.505, 25.03], [4.173, 3.155, 19.512], [2.419, 4.258, 25.052], [5.922, 2.883, 23.584], [4.148, 8.362, 19.586], [2.412, 8.283, 17.574], [2.344, 0.409, 21.144], [0.671, 5.55, 24.677], [4.169, 5.872, 19.422], [4.169, 4.291, 23.098], [0.672, 0.294, 24.667], [9.548, 0.39, 20.988], [1.235, 0.187, 16.399], [2.345, 8.358, 21.392], [0.67, 4.292, 23.097], [5.921, 4.259, 25.052], [7.672, 4.293, 23.097], [2.396, 5.694, 21.296], [0.671, 1.769, 23.288], [9.424, 9.503, 25.032], [2.42, 6.7, 25.097], [9.123, 4.979, 15.317], [4.171, 7.014, 23.282], [0.67, 7.014, 23.28], [9.421, 8.13, 23.564], [9.399, 8.378, 21.401], [5.916, 3.157, 21.428], [2.423, 2.883, 23.584], [9.422, 1.443, 25.105], [7.671, 7.014, 23.281], [7.673, 1.768, 23.289], [9.413, 3.172, 21.435], [9.613, 5.634, 20.929], [0.776, 4.414, 20.895], [5.924, 1.443, 25.106], [2.422, 9.506, 25.032], [2.442, 3.121, 21.386], [7.62, 0.679, 19.371], [4.166, 9.539, 23.079], [6.917, 9.742, 13.248], [0.577, 4.105, 13.209], [7.669, 1.447, 16.868], [9.736, 6.446, 16.137], [9.404, 6.197, 17.825], [0.956, 6.151, 15.988], [9.687, 3.056, 14.274], [7.518, 5.94, 13.92], [10.183, 8.52, 16.867], [0.936, 2.852, 15.714], [5.318, 6.035, 16.172], [1.049, 9.325, 17.634], [3.705, 5.249, 16.384], [1.92, 4.443, 17.158], [5.786, 7.029, 17.557], [6.126, 1.938, 17.585], [2.535, 2.272, 17.536], [6.548, 4.842, 15.903], [8.465, 9.622, 14.518], [5.581, 6.906, 14.643], [9.233, 1.906, 17.639], [5.865, 5.691, 21.283], [7.718, 10.228, 16.418], [7.64, 3.194, 19.552], [1.748, 10.569, 13.082], [8.568, 7.531, 15.187]]}, "run_times": ["melt and quench of 2 cells with the learned potential PET-MAD, 64 runs (170 atoms): 2,502 to 6,261 s each on 4 vCPUs (AMD EPYC, Intel Xeon).", "r²SCAN relaxation, 128 runs (170 atoms): 121 to 1,230 s each on 16 vCPUs (AMD EPYC, Intel Xeon).", "HSE06 single point, 4 runs (170 atoms): 420 to 879 s each on 16 vCPUs (AMD EPYC)."]}